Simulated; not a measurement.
{"formula": "NaAgSbBr6", "space_group": "P312", "property": "plasma frequency and Fermi velocity", "method": {"name": "r²SCAN+rVV10", "program": "The DFT code and BoltzTraP2 26.3.1", "known_error": "In our tests on 28 metals, its plasma frequencies missed the measured ones by 13% in the median and were mostly too high, most of all in the magnets Fe and FeSn, at 1.7 and 2.6 times the measured."}, "notes": ["BoltzTraP2 interpolated the bands from 266 irreducible k-points. The sums over the Fermi surface are at 300 K, without spin–orbit coupling. The plasma frequency is Drude's, unscreened. All electrons are taken to have one mean free path λ, which isn't calculated. Correlations that make electrons heavier are left out.", "These are the figures of the magnetic order that is given, and can change much with that order.", "The remaining notes are on the crystal's structure and ground state.", "Without a U, r²SCAN+rVV10 can turn an insulating oxide or halide with moments into a metal.", "r²SCAN+rVV10 can give a metal moments that are too large, or that the real one lacks, and can choose the wrong order."], "caution": "The crystal's structure or ground state is in some doubt; see the notes after the results.", "structure": {"cell": {"a": 7.009, "c": 6.382}, "sites": [["Na", "1a", 0, 0, 0], ["Ag", "1d", "1/3", "2/3", 0.5], ["Sb", "1f", "2/3", "1/3", 0.5], ["Br", "6l", 0.358, 0.013, 0.7459]], "relaxed_in": "r²SCAN+rVV10", "starting_structure": "a calculated one from the Alexandria database"}, "values": {"plasma_frequency_eV": 1.06, "rms_fermi_velocity_1e5_m_per_s": 1.54, "resistivity_times_mean_free_path_1e-16_ohm_m2": 72.1, "lowest_plasma_frequency_eV": 0.96, "highest_plasma_frequency_eV": 1.24, "resistivity_times_mean_free_path_along_best_axis_1e-16_ohm_m2": 57.0, "resistivity_times_mean_free_path_along_worst_axis_1e-16_ohm_m2": 83.1, "spin_polarisation_of_current_percent": -24}, "ground_state": {"method": "r²SCAN+rVV10", "program": "dft", "energy_above_hull_meV_per_atom": 53, "magnetic_order": "ferromagnetic", "kind_of_order_is_decided_in_this_method": false}, "notes_on_the_results": {"notes": ["The plasma frequency is 0.96 eV in the ab plane and 1.24 along c, with a root mean square of 1.06.", "The resistivity times λ is 83.1 × 10⁻¹⁶ Ω m² in the ab plane and 57.0 along c, with a harmonic mean of 72.1.", "The mean plasma frequency is 0.66 eV for the majority spin and 0.84 eV for the minority spin, which add in squares. In these sums the two spins have 0.25 and 0.30 states per eV and atom, with root-mean-square velocities of 1.40 and 1.65 × 10⁵ m/s. With one relaxation time, the current's spin polarisation is 24%, in favour of the minority spin.", "The remaining notes are on the crystal's structure and ground state.", "The magnetic order is undecided, since no order with opposed spins was tried."]}, "run_times": {"this_property": ["r²SCAN+rVV10 single point with band energies, 5 runs (9 atoms, 392 k-points, spin-polarised): from 18 s (bands at 44 k-points) to 52 s (bands at 320 k-points) on 16 vCPUs (Intel Xeon), summing to 3.1 min.", "BoltzTraP2, band interpolation and Boltzmann transport, 3 runs (9 atoms, 6 bands): from 4 s (44 irreducible k-points) to 6 s (266 irreducible k-points) on 4 vCPUs (AMD EPYC), summing to 14 s.", "Together these used 51 vCPU-minutes."]}}